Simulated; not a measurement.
{"formula": "RhAsS4", "space_group": "C2/m", "property": "band gap under pressure", "method": {"name": "r²SCAN+rVV10, from cells of slightly less and more volume with the shape and atoms relaxed, at 0 K", "program": "dft", "known_error": "In our tests of r²SCAN on nine mostly stiff crystals without moments, the gap's dE/d ln V was on average 1.0 eV from the measured one and its dE/dP 7 meV per GPa, though a soft crystal's error per GPa can be many times that."}, "notes": ["Its molecules, chains or layers are only weakly bound to one another, so the modulus, and any slope per GPa, is rough."], "caution": "Some of these results are doubtful; see the notes after them.", "values": {"gap_slope_with_pressure_meV_per_GPa": null, "gap_slope_with_log_volume_eV": null, "least_direct_gap_slope_with_log_volume_eV": 3.62, "hydrostatic_bulk_modulus_GPa": 31.4}, "structure": {"cell": {"a": 11.472, "b": 3.446, "c": 5.951, "beta": 101.15}, "sites": [["Rh", "2a", 0, 0, 0], ["As", "2d", 0, 0.5, 0.5], ["S", "4i", 0.1193, 0, 0.3686], ["S", "4i", 0.3878, 0, 0.1262]], "relaxed_in": "r²SCAN+rVV10", "starting_structure": "a calculated one from the Alexandria database"}, "ground_state": {"method": "r²SCAN+rVV10", "program": "dft", "energy_above_hull_meV_per_atom": 28, "band_gap_eV": 0.9, "magnetic_order": "none"}, "notes_on_the_results": {"notes": ["With 2% less and more volume (steps of 0.02 in ln V), and the shape and atoms relaxed, the pressure changes by +0.71 and −0.55 GPa, which is a bulk modulus of 31.4 GPa. Each 1% of volume changes a by 0.81%, b by 0.09% and c by 0.08%, and the angles too.", "The r²SCAN+rVV10 gap changes by −102 meV when squeezed and by +69 meV when stretched. Those make no single slope, as the top of the valence bands moves to another k-point when stretched. The squeezed side alone gives a dE/d ln V of 5.12 eV and the stretched side 3.44, and neither counts as a result.", "The least direct gap changes by −73 meV when squeezed and by +71 meV when stretched, so its dE/d ln V is 3.62 eV and its dE/dP is −115.1 meV per GPa.", "The remaining notes are on the crystal's structure and ground state.", "At its size, the gap in r²SCAN+rVV10 is typically 20 to 40% too narrow, by our tests, and can be under half the real one."]}, "run_times": {"this_property": ["r²SCAN+rVV10 relaxation in a fixed cell, 7 runs (6 atoms, 384 k-points): from 7 s (1 step) to 13 s (4 steps) on 16 vCPUs (AMD EPYC), summing to 72 s.", "r²SCAN+rVV10 single point with band energies, 3 runs (6 atoms, 216 k-points, bands at 66 k-points): 9 s each on 4 vCPUs (AMD EPYC), summing to 27 s.", "Together these used 21 vCPU-minutes."]}}